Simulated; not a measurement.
{"formula": "BiInSe3", "space_group": "R3m", "property": "spin–orbit splittings at the band edges", "method": {"name": "r²SCAN with spin–orbit coupling", "program": "dft", "known_error": "In our tests on 11 semiconductors with no atom heavier than tellurium, r²SCAN's split-off energies were typically 5% under the measured ones (in Carrier and Wei, arXiv:cond-mat/0403409), while its gaps are usually too narrow, and its spin splittings have had only one test against measurement (Sakano et al., arXiv:1205.3005)."}, "notes": ["The bands, and so the gap, were made self-consistent with spin–orbit coupling, with no atom moved.", "Coordinates of k are in the reciprocal axes of the conventional cell.", "The remaining notes are on the crystal's structure and ground state.", "The ground state's two gaps alone don't show whether spin–orbit coupling has inverted the bands.", "Without spin–orbit coupling, the gap in r²SCAN+rVV10 of a compound of Pb, Bi or Po can be far wider than the real one, as it is in PbTe and Bi₂Te₃.", "With spin–orbit coupling a gap in r²SCAN+rVV10 is usually too narrow, unless the bands are inverted, so it needn't be nearer the real one than the gap without."], "caution": "Some of these results are doubtful; see the notes after them.", "values": {"r²SCAN_gap_without_the_coupling_eV": 1.05, "r²SCAN_gap_with_the_coupling_eV": 0.53, "valence_top_at": "near k = (0.02, 0.05, 1.5)", "conduction_bottom_at": "near k = (0.02, 0.01, 1.5)", "valence_spin_splitting_meV": 140, "valence_spin_splitting_coefficient_α_eV_Å": 1.0, "conduction_spin_splitting_meV": 140, "conduction_spin_splitting_coefficient_α_eV_Å": 1.6}, "measured": ["Measured on InBiSe3 (alloy, R-3m): band gap 0.85 eV (film, optical)."], "structure": {"cell": {"a": 4.046, "c": 28.747}, "sites": [["Bi", "3a", 0, 0, 0], ["In", "3a", 0, 0, 0.2021], ["Se", "3a", 0, 0, 0.3886], ["Se", "3a", 0, 0, 0.5968], ["Se", "3a", 0, 0, 0.8233]], "relaxed_in": "r²SCAN+rVV10", "starting_structure": "a calculated one from the Materials Project"}, "ground_state": {"method": "r²SCAN+rVV10", "program": "dft", "energy_above_hull_meV_per_atom": 4, "magnetic_order": "none"}, "notes_on_the_results": {"notes": ["In so narrow a gap the coupling may have inverted the bands, which this calculation doesn't check.", "Without the coupling, neither edge is a threefold level that lies clear of the other bands, so no split-off energy is given.", "Spins at the valence edge: the band's two branches lie 136 meV apart. The edge lies 0.106 Å⁻¹ from the zone-boundary point k = (0, 0, 1.5), where time reversal makes them meet, and 134 meV higher than the band there. Near that point they part by 2αk, with a linear coefficient α of 1.00 eV Å across [0 0 1] and next to nothing along it. The spins circle round the point at right angles to k, in Rashba's pattern. Their component along any one axis makes up at most 50% of their squared length, with each direction of k weighted by its splitting squared.", "Spins at the conduction edge: the band's two branches lie 144 meV apart. The edge lies 0.046 Å⁻¹ from the zone-boundary point k = (0, 0, 1.5), where time reversal makes them meet, and 40 meV lower than the band there. Near that point they part by 2αk, with a linear coefficient α of 1.63 eV Å across [0 0 1] and next to nothing along it. The spins circle round the point at right angles to k, in Rashba's pattern. Their component along any one axis makes up at most 50% of their squared length, with each direction of k weighted by its splitting squared."]}, "run_times": {"this_property": ["r²SCAN single point, 2 runs (5 atoms): 7 s (100 k-points) and 9 s (392 k-points) on 4 vCPUs (AMD EPYC).", "r²SCAN single point with band energies, 2 runs (5 atoms, 100 k-points): 11 s (bands at 33 k-points) and 15 s (bands at 59 k-points) on 4 vCPUs (AMD EPYC).", "r²SCAN+SOC single point with band energies (5 atoms, 100 k-points, with a search for the band edges): 86 s on 16 vCPUs (AMD EPYC).", "Together these used 26 vCPU-minutes."]}}